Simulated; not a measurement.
{"formula": "TiCoAl2", "space_group": "P4/mmm", "property": "plasma frequency and Fermi velocity", "method": {"name": "r²SCAN", "program": "The DFT code and BoltzTraP2 26.3.1", "known_error": "In our tests on 28 metals, its plasma frequencies missed the measured ones by 13% in the median and were mostly too high, most of all in the magnets Fe and FeSn, at 1.7 and 2.6 times the measured."}, "notes": ["BoltzTraP2 interpolated the bands from 2097 irreducible k-points. The sums over the Fermi surface are at 300 K, without spin–orbit coupling, averaged over magnetic domains. The plasma frequency is Drude's, unscreened. All electrons are taken to have one mean free path λ, which isn't calculated. Correlations that make electrons heavier are left out.", "These are the figures of the magnetic order that is given, and can change much with that order.", "The remaining notes are on the crystal's structure and ground state.", "r²SCAN puts the magnetic metals Cr, Fe and Co too low in energy beside many of their compounds, so one that has been made can seem unstable, most of all where that element is among its competing phases.", "r²SCAN can give a metal moments that are too large, or that the real one lacks, and can choose the wrong order."], "caution": "The crystal's structure or ground state is in some doubt; see the notes after the results.", "values": {"plasma_frequency_eV": 3.34, "rms_fermi_velocity_1e5_m_per_s": 3.8, "resistivity_times_mean_free_path_1e-16_ohm_m2": 17.9, "lowest_plasma_frequency_eV": 3.21, "highest_plasma_frequency_eV": 3.4, "resistivity_times_mean_free_path_along_best_axis_1e-16_ohm_m2": 16.8, "resistivity_times_mean_free_path_along_worst_axis_1e-16_ohm_m2": 20.6}, "structure": {"cell": {"a": 2.837, "c": 6.85}, "sites": [["Ti", "1a", 0, 0, 0], ["Co", "1b", 0, 0, 0.5], ["Al", "2h", 0.5, 0.5, 0.2938]], "relaxed_in": "r²SCAN", "starting_structure": "a calculated one from the Alexandria database"}, "ground_state": {"method": "r²SCAN", "program": "dft", "energy_above_hull_meV_per_atom": 51, "magnetic_order": "antiferromagnetic", "kind_of_order_is_decided_in_this_method": false}, "notes_on_the_results": {"notes": ["The plasma frequency is 3.40 eV in the ab plane and 3.21 along c, with a root mean square of 3.34. On their own k-mesh, these sums have 0.41 states per eV and atom at the Fermi level.", "The resistivity times λ is 16.8 × 10⁻¹⁶ Ω m² in the ab plane and 20.6 along c, with a harmonic mean of 17.9.", "The remaining notes are on the crystal's structure and ground state.", "The magnetic order is undecided, since the lowest states are too close to rank with confidence.", "In its magnetic order, a distortion strains the crystal by up to 0.9%, which is averaged out in the structure that is given."]}, "run_times": {"this_property": ["r²SCAN single point with band energies, 8 runs (8 atoms, 2,304 k-points, spin-polarised): from 21 s (bands at 320 k-points) to 38 s (bands at 1,049 k-points) on 16 vCPUs (AMD EPYC), summing to 4.0 min.", "BoltzTraP2, band interpolation and Boltzmann transport, 4 runs (8 atoms, 10 bands): from 5 s (126 irreducible k-points) to 32 s (2,097 irreducible k-points) on 4 vCPUs (AMD EPYC), summing to 49 s.", "Together these used 67 vCPU-minutes."]}}